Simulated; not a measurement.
{"formula": "Al2SiO5", "space_group": "Pnnm", "property": "point defect", "of": {"defect": "interstitial Si"}, "method": {"name": "DD-RSH-CAM supercell at one k-point, with the atoms held where r²SCAN left them after a search in PBEsol, and corrected for its size", "program": "VASP 6.6.1, with our DFT code for the band gap and the permittivities, and pydefect 0.10.1 for the correction", "known_error": "This sort of defect wasn't checked systematically, but donors' levels deeper than 0.1 eV were 0.4 eV from measured ones on average, and anion vacancies' 0.2 eV."}, "notes": ["Charges from +4 to −4 were calculated, in a supercell of 64 atoms whose images lie 9.6 Å apart. There, at one mean-value k-point, away from Γ, VASP relaxed 31 defect structures with PBEsol, and then, with r²SCAN, the best at each charge that the defect held. A relaxation stops, often at its first step in the second functional, once it is predicted to gain under 4 meV more in the first or 8 meV in the second, and that gain is counted. One that runs out of steps may have up to 50 meV left. The size correction (after Kumagai and Oba) uses a static permittivity of 5.4 to 8.6 by axis.", "Each charge's spin was chosen at a k-point that splits degenerate levels, and in PBEsol unless another came close there, so a higher one may be the true one. Only its likeliest places were calculated, so a lower one may have been missed. Only the nearest neighbours are listed, so longer bonds may be left out.", "The remaining notes are on the crystal's structure and ground state.", "The gap in r²SCAN is typically 20 to 30% too narrow, by our tests."], "caution": "Some of these results are doubtful; see the notes after them.", "structure": {"cell": {"a": 7.791, "b": 7.897, "c": 5.558}, "sites": [["Al", "4e", 0, 0, 0.2418], ["Al", "4g", 0.1297, 0.3612, 0], ["Si", "4g", 0.2462, 0.7484, 0], ["O", "4g", 0.0773, 0.1371, 0], ["O", "4g", 0.1029, 0.5999, 0], ["O", "4g", 0.4247, 0.6376, 0], ["O", "8h", 0.2298, 0.8666, 0.2396]], "relaxed_in": "r²SCAN", "starting_structure": "a measured one from the Crystallography Open Database"}, "values": {"host_band_gap_eV": 9.4, "stable_charges": [4, 2, 1, 0, -1, -2, -3], "transition_levels": [{"charges": "+4/+2", "above_valence_band_eV": 3.6, "below_conduction_band_eV": 5.79}, {"charges": "+2/+1", "above_valence_band_eV": 6.66, "below_conduction_band_eV": 2.74}, {"charges": "+1/0", "above_valence_band_eV": 6.87, "below_conduction_band_eV": 2.53}, {"charges": "0/-1", "above_valence_band_eV": 6.9, "below_conduction_band_eV": 2.5}, {"charges": "-1/-2", "above_valence_band_eV": 7.58, "below_conduction_band_eV": 1.82}, {"charges": "-2/-3", "above_valence_band_eV": 8.71, "below_conduction_band_eV": 0.68}]}, "ground_state": {"method": "r²SCAN", "program": "our DFT code", "energy_above_hull_meV_per_atom": 0, "magnetic_order": "none"}, "notes_on_the_results": {"notes": ["VASP then ran DD-RSH-CAM on nine of the defect's structures and on the perfect cell, with the atoms held. Those are the states that were stable in r²SCAN or might become so, and the hybrid hasn't tested any other charge. The valence-band top is the perfect cell's highest level, moved by r²SCAN's step from its k-point to the true top, and the gap of 9.4 eV is DD-RSH-CAM's by our DFT code. DD-RSH-CAM's share of exact exchange falls from 100% at short range to 38% at long range, which is the inverse of the crystal's electronic permittivity, and is half way between at 0.3 Å.", "As the Fermi level rises through the gap, the defect's charge goes from +4 to +2, then +1, then 0, then −1, then −2, then −3. (+4/+2) lies 3.60 eV above the valence-band top and 5.79 eV below the conduction-band bottom. It takes more than one electron at once (negative U), and there the charge +3 lies 0.97 eV higher. (+2/+1) lies 6.66 eV above the valence-band top and 2.74 eV below the conduction-band bottom. (+1/0) lies 6.87 eV above the valence-band top and 2.53 eV below the conduction-band bottom. (0/−1) lies 6.90 eV above the valence-band top and 2.50 eV below the conduction-band bottom. (−1/−2) lies 7.58 eV above the valence-band top and 1.82 eV below the conduction-band bottom. (−2/−3) lies 8.71 eV above the valence-band top and 0.68 eV below the conduction-band bottom.", "Counting from the valence-band top, the study from r²SCAN's energies, in HSE06's gap of 6.8 eV, has (+4/+2) at 1.52 eV; (+2/+1) at 4.66 eV; (+1/0) at 4.87 eV; (0/−1) at 5.19 eV; (−1/−2) at 5.70 eV; (−2/−3) at 6.74 eV. That puts (+4/+2) 5.31 eV, (+2/+1) 2.17 eV, (+1/0) 1.95 eV, (0/−1) 1.64 eV, (−1/−2) 1.12 eV and (−2/−3) 0.09 eV below HSE06's conduction-band bottom.", "At a charge of +2, it has 3 O at 1.79 to 1.94 Å. At a charge of +1, with one unpaired electron and 61% of the atoms' spin on one Si, it has 2 O at 1.92 Å. At a charge of 0, it has 2 O at 1.96 Å, and one O atom has moved 0.8 Å away from it. At a charge of +4, it has 5 O at 1.64 to 1.80 Å, and one Si atom has moved 0.9 Å away from it. At a charge of −1, with one unpaired electron and 64% of the atoms' spin on one Si, it has 2 Si at 2.65 to 2.73 Å, 10 O at 2.87 to 3.09 Å and 4 Al at 3.14 Å.", "At a charge of +2, DD-RSH-CAM leaves a force of 0.8 eV/Å, net of any in the perfect cell, on an atom, so that state might gain up to some tenths of an eV by relaxing.", "The charges +1 and 0 are stable by 0.10 eV at most, which is within this method's error, so they may not all be stable. In our tests on nine oxides of Zn, Cd or main-group metals, DD-RSH-CAM's gap was always wider than the measured one, by 0.7 eV on average. So this gap may be too wide, and levels may lie nearer one edge or both than is given.", "Another form of this crystal is 2 meV per atom lower, so this one may be unstable to a distortion that this supercell can't hold."]}, "run_times": {"this_property": ["Our DFT code, r²SCAN DFPT permittivity and Born charges with their ground state (32 atoms, 24 k-points, further k-points of its own for the field's response): 13 s on 16 vCPUs (AMD EPYC).", "Our DFT code, RPA@r²SCAN dielectric matrix at one q-point with its ground state (32 atoms, 2 k-points, 1,427 empty bands, 150 eV screening cutoff): 48 s on 16 vCPUs (AMD EPYC).", "Our DFT code, DD-RSH-CAM single point (32 atoms, 16 k-points): 78 s on 16 vCPUs (AMD EPYC).", "Our DFT code, r²SCAN single point (32 atoms, 24 k-points): 11 s on 4 vCPUs (AMD EPYC).", "Our DFT code, HSE06 single point (32 atoms, 16 k-points): 43 s on 16 vCPUs (AMD EPYC).", "Our DFT code, r²SCAN single point with band energies (32 atoms, 54 k-points, bands at 4 k-points): 16 s on 4 vCPUs (AMD EPYC).", "Our DFT code, r²SCAN DFPT Γ-point phonons, permittivity and Born charges with their ground state (32 atoms, 24 k-points, further k-points of its own for the field's response): 50 s on 16 vCPUs (AMD EPYC).", "pydefect, finite-size charge corrections, 42 runs: 2 to 3 s each on 4 vCPUs (AMD EPYC), summing to 1.7 min.", "Its runs, timed or not, include those on the perfect crystal, and the semilocal search for the defect's structures."]}}